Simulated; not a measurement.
{"formula": "BaBiO3", "space_group": "P2_1/c", "property": "point defect", "of": {"defect": "S on O's site", "site": ["O", "4e", 0.3103, 0.0071, 0.2395]}, "method": {"name": "r²SCAN supercell at one k-point, searched from several starting structures in PBEsol, corrected for its size, and set against HSE06's band edges", "program": "VASP 6.6.1, with our DFT code for the band edges and the permittivity, and pydefect 0.10.1 for the correction", "known_error": "This sort of defect wasn't checked systematically, but donors' levels deeper than 0.1 eV were 0.4 eV from measured ones on average, and anion vacancies' 0.6 eV; formation energies were 0.5 eV off for Schottky and Frenkel pairs, nearly all in halides, and a like calculation of neutral oxygen vacancies was 0.8 eV off."}, "notes": ["The band edges are HSE06's, by our DFT code, 0.7 eV apart. Aligned by the mean electrostatic potential, HSE06's valence-band top lies 0.32 eV below r²SCAN's, and its conduction-band bottom 0.09 eV above r²SCAN's, whose gap is 0.29 eV with the supercell's settings. These values leave out spin–orbit coupling, which narrows the ground state's gap by 0.08 eV. Unless it is said below, a deep level stays put while those edges move, so its depth changes by that edge's shift.", "An electron that might trap itself beside it wasn't sought. Only the nearest neighbours are listed, so longer bonds may be left out."], "caution": "Some of these results are doubtful; see the notes after them.", "values": {"stable_charges": null, "transition_levels": null, "formation_energy_with_fermi_level_at_valence_band_top_eV": null, "formation_energy_with_fermi_level_in_mid_gap_eV": null}, "structure": {"cell": {"a": 6.2, "b": 6.154, "c": 10.645, "beta": 125.31}, "sites": [["Ba", "4e", 0.243, 0.0103, 0.7491], ["Bi", "2a", 0, 0, 0], ["Bi", "2d", 0.5, 0, 0.5], ["O", "4e", 0.1871, 0.2455, 0.461], ["O", "4e", 0.2127, 0.7295, 0.4616], ["O", "4e", 0.3103, 0.0071, 0.2395]], "relaxed_in": "r²SCAN", "starting_structure": "a measured one from the Crystallography Open Database"}, "ground_state": {"method": "r²SCAN", "program": "our DFT code", "energy_above_hull_meV_per_atom": 0, "magnetic_order": "none"}, "notes_on_the_results": {"notes": ["Charges from +2 to −2 were calculated, in a supercell of 80 atoms whose images lie 12.3 Å apart. There, at one mean-value k-point, away from Γ, VASP relaxed 15 defect structures with PBEsol, and then, with r²SCAN, the best at each charge that the defect held. A relaxation stops, often at its first step in the second functional, once it is predicted to gain under 4 meV more in the first or 8 meV in the second, and that gain is counted. One that runs out of steps may have up to 50 meV left. The size correction (after Kumagai and Oba) uses a static permittivity of 31 to 39 by axis. Of three sites it is on the one that is lowest at a charge of 0, by 0.03 and 0.05 eV in PBEsol. Its other charges were started only there, and on another site its levels may differ.", "The defect's levels aren't settled, since at a charge of +2 the whole cell rearranged. Started from the same rearrangement, the perfect supercell gains nothing that matters in PBEsol, so the rearrangement is the defect's own, and reaches too far for this cell.", "The study goes on without counting those runs of the defect, so none of the numbers below is settled. That leaves no calculated state at a charge of +2, though one there may be stable. It may lie far lower, so any formation energy below may be far too high, and any charge beyond those that were calculated is a guess. The states that are counted give no level in the gap.", "At a charge of 0, it has 2 Bi at 2.43 to 2.57 Å, where O had 2 Bi at 2.13 to 2.30 Å.", "Formation energy, not settled: 7.12 eV with the Fermi level in mid-gap (7.12 eV at the valence-band top and 7.12 eV at the conduction-band bottom), under the conditions of growth that favour the defect most, with chemical potentials, counted from the elements at 0 K, of −5.33 eV for S and −1.13 eV for O, in equilibrium with solid Ba₂Bi₂O₅ from the Materials Project, solid BaBi₂O₄ (structure by analogy) and solid BaSO₄ from the Materials Project.", "At a charge of +2 at least one starting structure didn't settle, or rearranged the whole cell, and is left out. Not every starting structure settled in the search for a distortion that traps a hole at a charge of 0, so a lower state at a charge of +1 may have been missed.", "These further numbers aren't settled. A state at a charge of +2 isn't counted, since the whole cell rearranged. If it is counted, then by r²SCAN's own states, at +2, 0 and −2, the uncounted state at a charge of +2 misses being stable by 1.13 eV. A carrier in a wide orbital is counted from its band edge there, and moves with it from r²SCAN to HSE06. The energy of so spread a hole depends on the cell. At its one k-point, the perfect crystal's highest filled level lies 0.05 eV below the valence-band top.", "The remaining notes are on the crystal's structure and ground state.", "In r²SCAN, a gap as narrow as this crystal's is often half the real one, or less."]}, "run_times": {"this_property": ["Our DFT code, r²SCAN single point (20 atoms, 36 k-points): 12 s on 4 vCPUs (AMD EPYC).", "Our DFT code, r²SCAN single point (20 atoms, 108 k-points): 12 s on 16 vCPUs (AMD EPYC).", "Our DFT code, HSE06 single point with band energies (20 atoms, 48 k-points, bands at 7 k-points): 5.0 min on 16 vCPUs (AMD EPYC).", "Our DFT code, r²SCAN single point with band energies (20 atoms, 75 k-points, bands at 4 k-points): 9 s on 16 vCPUs (AMD EPYC).", "Our DFT code, r²SCAN DFPT Γ-point phonons, permittivity and Born charges with their ground state (20 atoms, 72 k-points, 384-point k-mesh for the density and further k-points of its own for the field's response): 4.7 min on 16 vCPUs (AMD EPYC).", "pydefect, finite-size charge corrections, 14 runs: 2 to 3 s each on 4 vCPUs (Intel Xeon), summing to 29 s.", "Its runs, timed or not, include those on the perfect crystal, and any on an element, but not those behind its hull of competing phases."]}}